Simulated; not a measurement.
{"formula": "Ag3Au2Zn9", "space_group": "C2/m", "property": "plasma frequency and Fermi velocity", "method": {"name": "r²SCAN", "program": "The DFT code and BoltzTraP2 26.3.1", "known_error": "In our tests on 28 metals, its plasma frequencies missed the measured ones by 13% in the median and were mostly too high, most of all in the magnets Fe and FeSn, at 1.7 and 2.6 times the measured."}, "notes": ["BoltzTraP2 interpolated the bands from 2063 irreducible k-points. The sums over the Fermi surface are at 300 K, without spin–orbit coupling. The plasma frequency is Drude's, unscreened. All electrons are taken to have one mean free path λ, which isn't calculated. Correlations that make electrons heavier are left out."], "structure": {"cell": {"a": 10.48, "b": 9.941, "c": 4.399, "beta": 104.71}, "sites": [["Ag", "2a", 0, 0, 0], ["Ag", "4i", 0.2666, 0, 0.1451], ["Au", "4h", 0, 0.3488, 0.5], ["Zn", "2b", 0, 0.5, 0], ["Zn", "8j", 0.1365, 0.2653, 0.0726], ["Zn", "8j", 0.1437, 0.1257, 0.5696]], "relaxed_in": "r²SCAN", "starting_structure": "a calculated one from the Alexandria database"}, "values": {"plasma_frequency_eV": 6.32, "rms_fermi_velocity_1e5_m_per_s": 10.3, "resistivity_times_mean_free_path_1e-16_ohm_m2": 13.5, "lowest_plasma_frequency_eV": 5.45, "highest_plasma_frequency_eV": 7.48, "resistivity_times_mean_free_path_along_best_axis_1e-16_ohm_m2": 9.97, "resistivity_times_mean_free_path_along_worst_axis_1e-16_ohm_m2": 17.2}, "ground_state": {"method": "r²SCAN", "program": "dft", "energy_above_hull_meV_per_atom": 66, "magnetic_order": "none"}, "notes_on_the_results": {"notes": ["The plasma frequency is 7.48 eV at 3° from c, 5.82 along b and 5.45 at 3° from the normal to the bc plane, with a root mean square of 6.32. On their own k-mesh, these sums have 0.23 states per eV and atom at the Fermi level.", "The resistivity times λ is 9.97 × 10⁻¹⁶ Ω m² along c, 15.6 along b and 17.2 normal to the bc plane, with a harmonic mean of 13.5."]}, "run_times": {"this_property": ["r²SCAN single point with band energies, 8 runs (14 atoms, 216 k-points): from 12 s (bands at 102 k-points) to 64 s (bands at 1,031 k-points) on 16 vCPUs, summing to 5.4 min.", "BoltzTraP2, band interpolation and Boltzmann transport, 4 runs (14 atoms, 6 bands): from 11 s (102 irreducible k-points) to 25 s (2,063 irreducible k-points) on 4 vCPUs (Intel Xeon), summing to 67 s.", "Together these used 90 vCPU-minutes."]}}